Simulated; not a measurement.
{"formula": "BaAgCrSe3", "space_group": "P2_1/m", "property": "lattice thermal conductivity", "of": {"temperature_K": 300}, "method": {"name": "the phonons' Boltzmann equation with three-phonon, four-phonon and isotope scattering but none by spins, and wave-like tunnelling between branches, on forces from r²SCAN", "program": "The DFT code, phono3py 4.13 and FourPhonon 1.3, with our own scripts for the force constants", "known_error": "In our test of r²SCAN near 300 K on 7 crystals with such strongly damped phonons, it was typically a factor of 1.4 from the measured value, and mostly too low. None of those was a metal or a magnet, or held hydrogen."}, "notes": ["The crystal is taken as perfectly ordered, and any mixing of its elements on one kind of site, as in a solid solution, would usually lower the conductivity, and greatly if their masses differ widely.", "The conductivity is a mean over directions, for the perfect lattice as it is at 0 K, whether or not that survives to this temperature.", "The forces are those of the antiferromagnetic state that was calculated, at 0 K. Heat that the spins carry is left out, and so is their scattering of phonons. That scattering would lower the lattice's part, above all where the spins are disordered. In our test at 300 K, MnF₂, MnO and MnTe, and NiO and Fe₂O₃ with a U, came out at 0.7 to 1.4 times their measured conductivities, but Cr₂O₃ at 3.4 times.", "The strongest bonds set the cubic forces' share, which says little of a loosely held atom.", "The carriers' medians are weighted by the heat that each mode carries, and that of the free path needn't be the product of the other two. These medians follow whichever modes still carry the heat, so more scattering can raise them.", "Branches are counted from the lowest at each wavevector.", "The phonons' mesh has 735 wavevectors, and a listed mode's share of the heat is that of all its equivalent wavevectors together. The modes nearest Γ also stand for the longer waves that the mesh misses, so their shares, and those of the lowest frequencies, depend on the mesh.", "Tunnelling between branches is in the conductivity, and is left out of the shares of the heat and of the medians.", "An element's sites are numbered in the order in which the structure lists them.", "The heat capacity and the diffusivity too are the vibrations' alone.", "Wavevectors q are in the reciprocal axes of the conventional cell.", "The remaining notes are on the crystal's structure and ground state.", "r²SCAN can choose the wrong magnetic order, or give one to a crystal that really has none."], "caution": "Some of these results are doubtful; see the notes after them.", "structure": {"cell": {"a": 7.901, "b": 4.066, "c": 9.537, "beta": 108.36}, "sites": [["Ag", "2e", 0.0837, 0.25, 0.0969], ["Ba", "2e", 0.2321, 0.25, 0.7718], ["Cr", "2e", 0.672, 0.25, 0.6456], ["Se", "2e", 0.1173, 0.25, 0.3773], ["Se", "2e", 0.5412, 0.25, 0.3702], ["Se", "2e", 0.7127, 0.25, 0.9387]], "relaxed_in": "r²SCAN", "starting_structure": "a calculated one from the Open Quantum Materials Database"}, "values": {"conductivity_W_per_m_K": 1.1, "conductivity_by_axis_W_per_m_K": {"a": 0.9, "b": 1.4, "c": 0.87}, "principal_conductivities_W_per_m_K": [0.85, 0.91, 1.4], "isotopically_pure_conductivity_W_per_m_K": 1.1, "conductivity_in_100_nm_grains_W_per_m_K": 0.78, "conductivity_by_axis_within_one_100_nm_grain_W_per_m_K": {"a": 0.59, "b": 1.2, "c": 0.56}, "frequency_below_which_heat_is_carried_in_100_nm_grains_cm-1": {"50%": 33, "90%": 141}, "percent_of_heat_by_the_lowest_three_branches_in_100_nm_grains": 62, "lattice_thermal_diffusivity_mm2_per_s": 0.65, "isochoric_heat_capacity_MJ_per_m3_K": 1.65, "heat_carriers": {"median_free_path_nm": 30, "median_speed_km_per_s": 2.0, "median_lifetime_ps": 14, "percent_of_heat_capacity_that_carries_half_the_heat": 0.35}, "frequency_below_which_heat_is_carried_cm-1": {"50%": 27, "90%": 109}, "percent_of_heat_by_frequency_cm-1": {"0 to 20": 28, "20 to 40": 43, "40 to 60": 6, "60 to 80": 6, "80 to 100": 5, "100 to 120": 4, "120 to 140": 1, "140 to 160": 2, "160 to 180": 1, "over 180": 4}, "percent_of_heat_by_branch": {"1": 26, "2": 23, "3": 25, "4": 1, "5": 1, "6": 2, "7 to 36": 22}, "modes_that_carry_the_most_heat": [{"branch": 3, "at": "q = (1/7, 0, −1/7)", "equivalent_wavevectors": 2, "frequency_cm-1": 24, "speed_km_per_s": 3.4, "lifetime_ps": 55, "percent_of_heat": 5.1}, {"branch": 3, "at": "q = (0, 1/15, 0)", "equivalent_wavevectors": 2, "frequency_cm-1": 22, "speed_km_per_s": 3.8, "lifetime_ps": 34, "percent_of_heat": 3.6}, {"branch": 3, "at": "q = (0, 1/15, 1/7)", "equivalent_wavevectors": 4, "frequency_cm-1": 29, "speed_km_per_s": 3.5, "lifetime_ps": 22, "percent_of_heat": 3.3}, {"branch": 1, "at": "q = (0, 0, 1/7)", "equivalent_wavevectors": 2, "frequency_cm-1": 9, "speed_km_per_s": 2.2, "lifetime_ps": 92, "percent_of_heat": 3.0}, {"branch": 1, "at": "q = (1/7, 0, 0)", "equivalent_wavevectors": 2, "frequency_cm-1": 13, "speed_km_per_s": 2.1, "lifetime_ps": 83, "percent_of_heat": 3.0}, {"branch": 2, "at": "q = (0, 0, 1/7)", "equivalent_wavevectors": 2, "frequency_cm-1": 12, "speed_km_per_s": 2.1, "lifetime_ps": 83, "percent_of_heat": 2.6}, {"branch": 3, "at": "q = (0, 0, 1/7)", "equivalent_wavevectors": 2, "frequency_cm-1": 19, "speed_km_per_s": 3.6, "lifetime_ps": 28, "percent_of_heat": 2.5}, {"branch": 2, "at": "q = (1/7, 1/15, 0)", "equivalent_wavevectors": 4, "frequency_cm-1": 18, "speed_km_per_s": 2.2, "lifetime_ps": 38, "percent_of_heat": 2.4}], "heat_capacity_weighted_anharmonic_linewidth_percent_of_frequency": 4.8, "cubic_forces_at_classical_thermal_displacements_percent_of_harmonic": 20, "four_phonon_percent_of_heat_carrying_phonons_scattering": 14, "tunnelling_percent_of_conductivity": 13}, "ground_state": {"method": "r²SCAN", "program": "dft", "energy_above_hull_meV_per_atom": 52, "magnetic_order": "antiferromagnetic", "kind_of_order_is_decided_in_this_method": false}, "notes_on_the_results": {"notes": ["The force constants were fitted to the forces in 58 randomly displaced supercells, without the long-range forces of Born charges, which couldn't be calculated.", "The direction of the lowest principal value lies 18° from the normal to a and b.", "The conductivity would be 15% higher without four-phonon scattering, and unchanged in the relaxation-time approximation.", "Our own correction for the longest sound waves, which phono3py's mesh samples poorly, gives 15% of the conductivity.", "The grains' walls are taken to scatter every phonon. The conductivity in grains includes 0.14 W/(m K) of tunnelling, which was calculated again with the walls' scattering added to the modes' widths. The values by axis within one grain include tunnelling.", "Tunnelling isn't calculated again for the mean values without four-phonon scattering and with one isotope of each element, but is held at 0.14 W/(m K).", "By the fitted force constants, the lowest optical mode at Γ is 44 cm⁻¹, with 43% of its kinetic energy on Ag, 27% on Se (15% on Se3) and 27% on Ba; and the lowest mode of the waves that double the cell, at q = (1/2, 0, 1/2), is 25 cm⁻¹, with 49% of its kinetic energy on Se (19% on Se3 and 19% on Se2), 30% on Ag and 12% on Cr. Under 40 cm⁻¹ the fit can be off by tens of cm⁻¹, and can hide a weak instability. A mode can be low because its atoms are heavy, so these shares needn't show which atom is held most loosely.", "At 300 K its phonons are strongly damped. Heat then also shifts their frequencies, which is left out, and can change the value by a third or more.", "A separate calculation of its harmonic spectrum, by frozen waves, found no imaginary mode at its own wavevectors.", "The remaining notes are on the crystal's structure and ground state.", "The magnetic order is undecided, since the lowest states are too close to rank with confidence.", "The gap depends on the order: in r²SCAN and on the same k-points, another state, with a net moment of 3.0 μB per formula unit, has a gap that is 0.11 eV narrower.", "Without a U, the gap in r²SCAN of a compound with moments on an open d shell can be several times too narrow."]}, "run_times": {"this_property": ["Drawing of randomly displaced supercells: 2 s on 4 vCPUs (AMD EPYC).", "r²SCAN single point, 62 runs (spin-polarised): from 32 s (72 atoms, 4 k-points) to 4.4 min (120 atoms, 12 k-points) on 16 vCPUs (AMD EPYC), summing to 72 min.", "PBEsol+U single point, 12 runs (24 atoms, spin-polarised): from 13 s (15 k-points, light settings) to 41 s (18 k-points) on 4 vCPUs (AMD EPYC), summing to 5.5 min.", "PBEsol+U single point, 2 runs (24 atoms, spin-polarised): 20 s (72 k-points) and 30 s (96 k-points) on 16 vCPUs (AMD EPYC).", "PBEsol+U search for the lowest filling of the orbitals, 2 runs (24 atoms, 6 k-points, spin-polarised, light settings): 20 to 28 s each on 4 vCPUs (AMD EPYC).", "PBEsol+U relaxation (24 atoms, 30 k-points, spin-polarised, 5 steps): 26 s on 16 vCPUs (AMD EPYC).", "PBEsol+U single point with band energies, 2 runs (24 atoms, 72 k-points, spin-polarised): 21 s (bands at 22 k-points) and 76 s (bands at 100 k-points) on 16 vCPUs (AMD EPYC).", "phono3py and FourPhonon, phonon Boltzmann transport with three-phonon scattering and randomly sampled four-phonon processes, after a fit of force constants to given forces (12 atoms, 735 three-phonon q-points): 4.5 min on 16 vCPUs (AMD EPYC).", "Together these used 22 vCPU-hours."]}}